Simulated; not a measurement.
{"material": "Pb(111) on La₂SiO₅(100) (X1 oxyorthosilicate structure)", "family": "metal films on oxides and halides", "design": {"metal": "Pb(111)", "substrate": "La2SiO5(100)"}, "interface": "Pb(111) on La₂SiO₅(100) (X1 oxyorthosilicate structure)", "metal_structure": "fcc", "model": "A clean film on a clean face, at 0 K. It is strained to a common cell with at least six of its atoms to a layer, and never to a smaller one or a multiple of that, even where the two lattices match, so it usually meets the face at many different sites. The work of adhesion is the work to part them, or twice the metal's surface energy if that is less. The contact angle follows from it by the Young–Dupré equation.", "method": "r²SCAN+rVV10 with PAW at 450 eV, in the DFT code. The learned potential PET-MAD searched for the face's reconstruction and the film's placing, and DFT relaxed the lowest that it found, with the ceramic's lower half held and the film's outer layers rigid. There is no dipole correction. Each material's crystal and surface energy, and an insulator's band edges, were calculated once beforehand, and aren't among this design's timed runs.", "check_against_measurements": {"summary": "The work of adhesion was compared with published wetting, mostly read at second hand (Harding 1970, Ogino 1973, Li 1992, Gladkikh 2015, and others). Nearly all is of liquid drops, whose works were divided by 0.78, the median ratio of the liquids' measured tensions to the calculated surface energies. On 46 pairs, changes were 0.73 J/m² off, against 0.84 for predicting none, but changes of substrate alone were no better than predicting none, and Fe, Co and Ni on silica came out about 1 J/m² too low. So the least change is supported only for a change of metal. A single contact angle, fitted to all pairs, does better, at 0.60. Pairs that reacted in the laboratory were left out, though some are allowed here, such as Ti on MgO. The angle was not scored, and the height and the barrier are unchecked. Three pairs that were found later, on Y₂O₃ and BaTiO₃, were missed by 0.4 to 0.6 J/m², and leave those figures nearly as they are. Only 16 of the listed crystals were compared, so the rest are unchecked, as are films of Sb, Bi and compounds.", "properties": {"work of adhesion": {"bar": "missed, with an error in a change of 0.73 J/m² where at most 0.45 was allowed, and 73% of signs right where 80% were needed", "least_change_taken_as_resolved": "0.8 J/m²"}}, "failed": {"a work of adhesion's change between two substrates": "an error in a change of 0.68 J/m², against a bar of 0.45 and 0.60 for predicting no change"}}, "work_of_adhesion_J_per_m2": 0.61, "work_to_part_J_per_m2": 0.61, "work_to_part_before_sides_relax_J_per_m2": 0.83, "work_to_part_by_PET_MAD_J_per_m2": 0.34, "given_back_as_sides_relax_J_per_m2": {"film": 0.08, "ceramic": 0.15}, "contact_angle_degrees": 72, "metal_surface_energy_J_per_m2": 0.47, "ceramic_surface_energy_mean_of_both_faces_J_per_m2": 1.08, "first_layer_above_highest_ceramic_atom_angstrom": 2.91, "first_layer_to_nearest_ceramic_atom": {"Pb–O": {"least_angstrom": 2.35, "mean_angstrom": 3.4, "film_atoms": 10, "film_atoms_near_the_least": 2, "near_means_within_angstrom": 0.35}, "Pb–La": {"least_angstrom": 3.63, "mean_angstrom": 3.87, "film_atoms": 10, "film_atoms_near_the_least": 8, "near_means_within_angstrom": 0.35}, "Pb–Si": {"least_angstrom": 3.44, "mean_angstrom": 4.25, "film_atoms": 10, "film_atoms_near_the_least": 2, "near_means_within_angstrom": 0.35}}, "in_the_top_angstrom_of_a_cell_of_the_bare_face": "6 O, 2 La and 2 Si", "area_angstrom2": 104.9, "film_principal_strains": [0.0543, -0.0633], "angle_as_laid_between_film_shortest_in_plane_bond_and_face_shortest_repeat_degrees": 0.0, "k_mesh": [4, 2, 1], "electron_barrier_with_HSE06_edges_eV": 2.83, "ceramic_HSE06_gap_on_its_mesh_eV": 6.28, "barrier_range_over_the_middle_atoms_eV": 0.7, "barrier_definition": "The bulk's HSE06 conduction edge, lined up on the electrostatic potential at the slab's middle atoms, less the slab's r²SCAN+rVV10 Fermi level. The range is the span of those atoms' line-ups. That span is between single sites of a thin, relaxed slab, and isn't the mean's error. In 173 test designs the innermost atoms alone moved the mean by at most about 0.25 eV.", "bulk_HSE06_and_r2SCAN_edges_seconds_on_16_CPUs": 377, "crystals": ["La₂SiO₅ is indexed in P21/c, with a = 9.288 Å, b = 7.463 Å, c = 7.031 Å, β = 108.5°, as DFT relaxed it. It started from the Materials Project's entry mp-5152, which PET-MAD relaxed first."], "structure_relaxed_by_PET_MAD": {"cell_angstrom": [[0.0, 7.031, 0.0], [-14.926, 0.0, 0.0], [0.0, 0.0, 29.611]], "elements": ["O", "O", "O", "O", "La", "La", "La", "La", "O", "O", "O", "O", "Si", "Si", "Si", "Si", "O", "O", "O", "O", "O", "O", "O", "O", "O", "O", "O", "O", "La", "La", "La", "La", "La", "La", "La", "La", "O", "O", "O", "O", "O", "O", "O", "O", "O", "O", "O", "O", "Si", "Si", "Si", "Si", "O", "O", "O", "O", "La", "La", "La", "La", "O", "O", "O", "O", "Pb", "Pb", "Pb", "Pb", "Pb", "Pb", "Pb", "Pb", "Pb", "Pb", "Pb", "Pb", "Pb", "Pb", "Pb", "Pb", "Pb", "Pb", "Pb", "Pb", "Pb", "Pb", "Pb", "Pb", "Pb", "Pb", "Pb", "Pb", "Pb", "Pb", "Pb", "Pb", "Pb", "Pb", "Pb", "Pb", "Pb", "Pb", "Pb", "Pb"], "positions_angstrom": [[-2.059, 3.376, 5.5], [-9.522, 3.376, 5.5], [-1.668, 6.892, 5.501], [-9.131, 6.892, 5.501], [-4.406, 3.272, 5.561], [-11.868, 3.272, 5.561], [-6.784, 6.788, 5.561], [-14.246, 6.788, 5.561], [-4.18, 5.598, 5.518], [-11.643, 5.598, 5.518], [-7.01, 2.082, 5.517], [-14.473, 2.082, 5.517], [-0.591, 3.194, 6.141], [-8.054, 3.194, 6.141], [-3.137, 6.709, 6.142], [-10.6, 6.709, 6.142], [-4.153, 1.001, 6.192], [-11.616, 1.001, 6.192], [-7.038, 4.517, 6.192], [-14.501, 4.517, 6.192], [-0.87, 2.943, 7.774], [-8.333, 2.943, 7.774], [-2.858, 6.459, 7.774], [-10.321, 6.459, 7.774], [-6.56, 6.822, 7.823], [-14.023, 6.822, 7.823], [-4.633, 3.306, 7.822], [-12.096, 3.306, 7.822], [-4.654, 0.99, 8.697], [-12.117, 0.99, 8.697], [-6.54, 4.506, 8.697], [-14.003, 4.506, 8.697], [-0.961, 0.764, 9.0], [-8.408, 0.757, 8.988], [-2.785, 4.268, 8.982], [-10.235, 4.278, 8.997], [-2.838, 1.947, 9.847], [-10.283, 1.962, 9.834], [-0.912, 5.477, 9.828], [-8.357, 5.46, 9.854], [-4.637, 5.76, 9.863], [-12.149, 5.745, 9.929], [-6.567, 2.255, 9.875], [-13.964, 2.232, 9.933], [-0.469, 0.76, 11.504], [-7.912, 0.769, 11.487], [-3.282, 4.288, 11.483], [-10.721, 4.281, 11.505], [-4.34, 5.582, 11.493], [-11.742, 5.59, 11.534], [-6.854, 2.062, 11.506], [-14.38, 2.074, 11.536], [-0.482, 3.261, 11.991], [-7.9, 3.207, 12.057], [-3.286, 6.73, 12.016], [-10.721, 6.779, 11.998], [-0.933, 5.537, 12.141], [-8.157, 5.53, 12.186], [-3.04, 2.015, 12.184], [-10.288, 2.026, 12.147], [-5.774, 5.421, 12.196], [-13.137, 5.448, 12.357], [-5.414, 1.905, 12.197], [-12.992, 1.939, 12.372], [-4.093, 11.862, 15.32], [-4.189, 8.398, 15.574], [-6.991, 6.431, 15.522], [-7.111, 9.939, 15.31], [-10.115, 7.555, 15.462], [-13.065, 5.515, 14.729], [-10.218, 11.105, 15.415], [-13.092, 9.0, 14.747], [-1.058, 7.15, 15.433], [-1.006, 10.608, 15.422], [-2.161, 12.345, 18.153], [-2.131, 8.858, 18.272], [-5.152, 6.705, 18.256], [-5.158, 10.252, 18.177], [-8.134, 8.185, 18.198], [-11.186, 5.911, 18.108], [-8.16, 11.648, 18.172], [-11.189, 9.434, 18.123], [-14.127, 7.369, 18.133], [-14.121, 10.9, 18.182], [-0.06, 5.911, 21.251], [-0.06, 9.426, 21.251], [-3.045, 7.317, 21.251], [-3.045, 10.832, 21.251], [-6.03, 8.723, 21.251], [-9.015, 6.614, 21.251], [-6.03, 12.239, 21.251], [-9.015, 10.129, 21.251], [-12.001, 8.02, 21.251], [-12.001, 11.536, 21.251], [-4.04, 12.473, 24.111], [-4.04, 8.958, 24.111], [-7.025, 6.848, 24.111], [-7.025, 10.364, 24.111], [-10.01, 8.254, 24.111], [-12.996, 6.145, 24.111], [-10.01, 11.77, 24.111], [-12.996, 9.661, 24.111], [-1.055, 7.551, 24.111], [-1.055, 11.067, 24.111]]}, "structure_relaxed_by_DFT": {"cell_angstrom": [[0.0, 7.031, 0.0], [-14.926, 0.0, 0.0], [0.0, 0.0, 29.611]], "elements": ["O", "O", "O", "O", "La", "La", "La", "La", "O", "O", "O", "O", "Si", "Si", "Si", "Si", "O", "O", "O", "O", "O", "O", "O", "O", "O", "O", "O", "O", "La", "La", "La", "La", "La", "La", "La", "La", "O", "O", "O", "O", "O", "O", "O", "O", "O", "O", "O", "O", "Si", "Si", "Si", "Si", "O", "O", "O", "O", "La", "La", "La", "La", "O", "O", "O", "O", "Pb", "Pb", "Pb", "Pb", "Pb", "Pb", "Pb", "Pb", "Pb", "Pb", "Pb", "Pb", "Pb", "Pb", "Pb", "Pb", "Pb", "Pb", "Pb", "Pb", "Pb", "Pb", "Pb", "Pb", "Pb", "Pb", "Pb", "Pb", "Pb", "Pb", "Pb", "Pb", "Pb", "Pb", "Pb", "Pb", "Pb", "Pb", "Pb", "Pb"], "positions_angstrom": [[-2.059, 3.376, 5.5], [-9.522, 3.376, 5.5], [-1.668, 6.892, 5.501], [-9.131, 6.892, 5.501], [-4.406, 3.272, 5.561], [-11.868, 3.272, 5.561], [-6.784, 6.788, 5.561], [-14.246, 6.788, 5.561], [-4.18, 5.598, 5.518], [-11.643, 5.598, 5.518], [-7.01, 2.082, 5.517], [-14.473, 2.082, 5.517], [-0.591, 3.194, 6.141], [-8.054, 3.194, 6.141], [-3.137, 6.709, 6.142], [-10.6, 6.709, 6.142], [-4.153, 1.001, 6.192], [-11.616, 1.001, 6.192], [-7.038, 4.517, 6.192], [-14.501, 4.517, 6.192], [-0.87, 2.943, 7.774], [-8.333, 2.943, 7.774], [-2.858, 6.459, 7.774], [-10.321, 6.459, 7.774], [-6.56, 6.822, 7.823], [-14.023, 6.822, 7.823], [-4.633, 3.306, 7.822], [-12.096, 3.306, 7.822], [-4.654, 0.99, 8.697], [-12.117, 0.99, 8.697], [-6.54, 4.506, 8.697], [-14.003, 4.506, 8.697], [-0.955, 0.76, 8.987], [-8.406, 0.751, 8.969], [-2.786, 4.267, 8.96], [-10.239, 4.278, 8.988], [-2.834, 1.96, 9.827], [-10.286, 1.971, 9.827], [-0.906, 5.485, 9.825], [-8.356, 5.469, 9.84], [-4.644, 5.766, 9.858], [-12.154, 5.758, 9.93], [-6.56, 2.256, 9.867], [-13.967, 2.243, 9.934], [-0.475, 0.775, 11.513], [-7.907, 0.776, 11.487], [-3.279, 4.296, 11.479], [-10.726, 4.289, 11.512], [-4.341, 5.585, 11.486], [-11.741, 5.603, 11.535], [-6.844, 2.063, 11.498], [-14.382, 2.086, 11.537], [-0.477, 3.27, 12.015], [-7.886, 3.207, 12.06], [-3.289, 6.732, 12.013], [-10.72, 6.788, 12.008], [-0.942, 5.547, 12.125], [-8.145, 5.535, 12.166], [-3.032, 2.022, 12.156], [-10.269, 2.032, 12.128], [-5.768, 5.42, 12.202], [-13.131, 5.471, 12.373], [-5.406, 1.907, 12.193], [-12.996, 1.951, 12.381], [-4.134, 11.922, 15.304], [-4.184, 8.421, 15.541], [-7.02, 6.602, 15.521], [-7.065, 10.047, 15.326], [-10.205, 7.602, 15.464], [-13.053, 5.553, 14.72], [-10.208, 11.152, 15.414], [-13.101, 9.071, 14.733], [-0.994, 7.249, 15.474], [-0.986, 10.704, 15.43], [-2.144, 12.365, 18.097], [-2.094, 8.872, 18.177], [-5.092, 6.787, 18.259], [-5.065, 10.358, 18.171], [-8.059, 8.264, 18.207], [-11.101, 5.941, 18.096], [-8.044, 11.718, 18.169], [-11.129, 9.497, 18.081], [-14.026, 7.483, 18.19], [-14.06, 11.035, 18.25], [-0.09, 5.822, 21.091], [-0.09, 9.338, 21.091], [-3.075, 7.228, 21.091], [-3.075, 10.744, 21.091], [-6.06, 8.635, 21.091], [-9.045, 6.525, 21.091], [-6.06, 12.15, 21.091], [-9.045, 10.041, 21.091], [-12.03, 7.932, 21.091], [-12.03, 11.447, 21.091], [-4.07, 12.385, 23.951], [-4.07, 8.869, 23.951], [-7.055, 6.76, 23.951], [-7.055, 10.275, 23.951], [-10.04, 8.166, 23.951], [-13.025, 6.056, 23.951], [-10.04, 11.682, 23.951], [-13.025, 9.572, 23.951], [-1.085, 7.463, 23.951], [-1.085, 10.978, 23.951]]}, "run_times": ["search of a film's placings with PET-MAD (104 atoms): 63 s on 16 vCPUs (AMD EPYC).", "r²SCAN+rVV10 relaxation of a slab, 5 runs (40 to 104 atoms): 55 to 372 s each on 16 vCPUs (AMD EPYC, Intel Xeon).", "r²SCAN+rVV10 levels of a slab (104 atoms): 95 s on 16 vCPUs (AMD EPYC)."]}